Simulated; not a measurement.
{"kind": "the pinning of a ferroelectric domain wall by a point defect", "material": "Hf₀.₅Zr₀.₅O₂ (ordered, in planes that alternate along c)", "phase": "the polar orthorhombic phase (Pca2₁), with its long axis a, its polar and spacer layers of oxygen stacked along b, and its polar axis c. Its non-polar parent is taken as the cubic fluorite", "condition": "on its own relaxed lattice", "wall": "180° wall on (110), with the tetragonal pattern reversed and the polar layers in register", "domains": "B is A under the operation (a,b,−c) about a cation's site of the cubic fluorite. The tetragonal pattern is the oxygen columns' alternating shift along a.", "route": "As the wall moves, the threefold oxygens pass through the cations' plane, into the next tetrahedron along c.", "defect": "a vacancy of O, with a charge of +2", "site": "at (0.25, 0.75, 0.25) of the non-polar parent's cell. The oxygen's site has 3 cation neighbours in A and 3 in B", "method": "Plane-wave PAW DFT at 0 K, with no applied field and no zero-point energy, in our DFT code, whose builds are named with the runs below. The main method is r²SCAN+rVV10, on whose forces the structures were relaxed. The periodic cell has 216 sites and two walls, and is 33 Å long. Its vectors are held at the clean cell's, midway through a step. The defect repeats every 8.9 Å along the wall, one to 74 Å², and every energy is for that area. A uniform background balances its charge, with no correction. Its images make a charged sheet, whose field can attract a wall that is more polarisable than a domain. One wall was put at 4 places, 3.6 Å apart. At each, the defect began on its own site, wherever the switching had carried that, and its diffusion wasn't searched. Deep in a domain the defect lies 10.0 Å or more from either wall. Each time DFT relaxed it, the learned potential PET-MAD then relaxed 11 shaken copies, and DFT tried the lowest other forms that it found, and those from the wall's other places, if any. PET-MAD also relaxed up to 22 starts each time with one nearby oxygen moved by about 1 Å. DFT tried up to three low forms from those, and any like forms from the other places, short of a hop, which lowered none of the structures. Switching carries the defect along, and a wall that leaves it behind wasn't calculated. A wall's stated distance leaves out any slide or lean of under a fifth of a step. At its lowest place, the host's moves and any empty site count from a clean cell whose wall lies only about there, which can shift them by 0.1 Å or more. A climbing elastic band joins each place to the next. It began on the clean wall's path, and on another too where PET-MAD found a lower one from other orders of the moving rows. Those bands passed a lower form, which was relaxed as a further place, without shaken copies. Its band was split there, and the parts were relaxed again. The values in r²SCAN, PBEsol, LDA and HSE06 are single points on the main method's structures, stretched to each one's own lattice, which tend to agree better than separate relaxations would. Our DFT code's energies are on a shifted 2×2×1 k-mesh, at a cutoff of 540 eV (510 in HSE06). Its search for lower electronic states was on for each of those points, which were closed shells, without spin.", "numerical_checks": "For 55 cases in AlN, GaN and ZnO, a cell of 1.5 or 2 times the area, with longer columns, changed 54 bindings by 0.012 eV on average (7% of their mean size, and 0.15 eV at most, though some under 0.04 eV rose by half or more), and one by 0.22 eV, or 46% (GaN's N vacancy with a charge of +3, which took another form in the wider cell). But the barrier through the defect, less the clean wall's, fell in 46 of the 47 that have one, on average by about 100% of its mean size, and in nine enough to change its sign. For three defects in PbTiO₃, at 2.25 times the area, those two changes were 27% and 87%. For six at HfO₂'s Pbca wall, at twice the area, they were 7% and 104%, and for a charged vacancy the second changed sign. At another of HfO₂'s (010) walls three bindings fell by 8 to 38%, most for a charged vacancy that had held the wall partway through a step. So barriers, and such bindings, hold only for the cell that is named. Other walls of fluorites, and the niobates, hadn't been compared so. In 16 cases VASP's bindings on the same structures differed by 4% on average. Three times as many shaken copies changed none of 15 defects in AlN, HfO₂ and PbTiO₃ by over 1 meV, but shakes can miss a lower form altogether. Only fluorites can have had such starts, and the method says if they did. ", "series": ["The 180° wall on (110), with the tetragonal pattern reversed and the polar layers in register, moving so that the threefold oxygens pass through the cations' plane, into the next tetrahedron along c, in Hf₀.₅Zr₀.₅O₂ (ordered, in planes that alternate along c), on its own relaxed lattice, with a defect at (0.25, 0.75, 0.25) of the non-polar parent's cell, in a supercell of 216 sites, changing the defect", "The 180° wall on (110), with the tetragonal pattern reversed and the polar layers in register, moving so that the threefold oxygens pass through the cations' plane, into the next tetrahedron along c, with a vacancy of O, with a charge of +2, at (0.25, 0.75, 0.25) of the non-polar parent's cell, in a supercell of 216 sites, changing the crystal"], "lab_check": "No measured wall energy, barrier or binding energy was found for HfO₂ or ZrO₂, so these values are unchecked. Of the first twelve 180° walls calculated in Hf₀.₅Zr₀.₅O₂, the main method's lowest is the one that is locally Pbca, which is the one that has been imaged (PMC8814215). That is a weak test, since earlier calculations agree. A preprint's line scans find more La at two of HfO₂'s walls than in the domains (arXiv:2603.15041), and our mark, set beforehand, was that La paired with a vacancy binds by over 0.05 eV at more than half of the walls. It does so at four of the six that were calculated, one of them by only 0.07 eV, and the other two give no binding, since the vacancy hops. That too is weak, as it tests only a sign, and our rule for telling a hop was settled after those runs.", "doubts": ["Some of these results are doubtful; see the notes after them."], "frame": "The wall lies in the xy plane, with the domain A above it and B below, and a step moves it upwards, so that B grows. From the non-polar parent, A's cations are shifted against its anions towards +x, and B's towards −x, and at a 90° wall both towards +z as well. A row is a line of atoms along x.", "meanings": "The binding energy is how far the lowest of the wall's places lies below the defect deep in the domain that it prefers. It's about zero or negative for a defect that repels the wall. It's counted from the named site, and another may be far lower even in a domain. The highest climb is the largest rise from any place to a later one as the wall passes, where steps beyond those calculated are taken to have the clean barrier.", "binding_energy_eV": {"r²SCAN+rVV10": 0.818, "r²SCAN": 0.851, "PBEsol": 0.766, "LDA": 0.746, "HSE06": 0.926}, "energy_deep_in_B_less_that_deep_in_A_eV": {"r²SCAN+rVV10": 0.0, "r²SCAN": 0.0, "PBEsol": 0.0, "LDA": 0.0, "HSE06": -0.002}, "clean_wall's_barrier_eV": {"r²SCAN+rVV10": 0.245, "r²SCAN": 0.262, "PBEsol": 0.256, "LDA": 0.257, "HSE06": 0.283}, "barrier_of_the_step_through_the_defect_upwards_and_downwards_eV": {"r²SCAN+rVV10": [0.251, 1.127], "r²SCAN": [0.241, 1.148], "PBEsol": [0.246, 1.059], "LDA": [0.265, 1.066], "HSE06": [0.24, 1.24]}, "highest_climb_to_pass_the_defect_upwards_and_downwards_eV": {"r²SCAN+rVV10": [1.064, 1.127], "r²SCAN": [1.112, 1.148], "PBEsol": [1.022, 1.059], "LDA": [1.003, 1.066], "HSE06": [1.209, 1.24]}, "agreement": "The methods agree on the sign of the defect's binding energy to the wall, and span 19% of the largest value. The methods agree on the sign of the barrier of the step through the defect, as the mean of its two directions, less the clean wall's, and span 13% of the largest value. The methods agree on the sign of the highest climb to pass the defect, in the harder direction, less the clean wall's barrier, and span 16% of the largest value.", "as_the_wall_passes": {"states": ["defect deep in A", "wall 6.4 Å below the defect", "top of band 1", "wall 3.6 Å below the defect", "top of band 2", "wall 2.8 Å below the defect", "top of band 3", "wall 0.9 Å above the defect", "top of band 4", "wall 4.5 Å above the defect", "defect deep in B"], "energies_eV": {"r²SCAN+rVV10": [0.0, -0.002, 0.166, -0.139, 0.067, 0.057, 0.309, -0.818, 0.214, 0.016, 0.0], "r²SCAN": [0.0, -0.006, 0.185, -0.122, 0.077, 0.056, 0.297, -0.851, 0.218, 0.001, 0.0], "PBEsol": [0.0, -0.004, 0.179, -0.126, 0.072, 0.046, 0.292, -0.767, 0.225, 0.005, 0.0], "LDA": [0.0, 0.002, 0.178, -0.145, 0.075, 0.055, 0.32, -0.746, 0.257, 0.029, 0.0], "HSE06": [0.0, -0.006, 0.211, -0.111, 0.108, 0.072, 0.312, -0.928, 0.25, -0.002, -0.002]}}, "in_r²SCAN+rVV10": {"clean_wall_energy_mJ_per_m2": 163, "single_domain": {"lattice_Å": {"a": 5.251, "b": 5.039, "c": 5.063}, "change_of_polarisation_as_the_wall_passes_by_Berry_phases_µC_per_cm2": 134.4}, "deep_in_A": {"a vacancy of O": {"distances_of_the_nearest_counter_ions_from_the_empty_site_Å": [2.31, 2.34, 2.36, 3.24]}, "furthest_move_of_a_host_atom": "O, by 0.39 Å"}, "deep_in_B": {"a vacancy of O": {"distances_of_the_nearest_counter_ions_from_the_empty_site_Å": [2.3, 2.35, 2.36, 3.24]}, "furthest_move_of_a_host_atom": "O, by 0.39 Å"}, "at_the_lowest_of_the_wall's_places": {"a vacancy of O": {"distances_of_the_nearest_counter_ions_from_the_empty_site_Å": [2.2, 2.22, 2.51, 3.16]}, "furthest_move_of_a_host_atom": "O, by 0.58 Å"}}, "from_the_last_filled_level_to_the_first_empty_one_on_the_k-mesh_deep_in_A_deep_in_B_and_at_the_lowest_place_eV": {"about": "The charged sheet bends the bands across this cell, which can narrow these by 1 eV or more, and in a squat cell its images can widen them. So they're neither the crystal's gap nor a lone defect's level.", "r²SCAN+rVV10": [3.55, 3.54, 4.04], "HSE06": [4.59, 4.58, 5.07], "with_the_walls_and_no_defect": {"r²SCAN+rVV10": 4.6, "HSE06": 5.71}}, "structure_in_r²SCAN+rVV10": {"about": "The atoms within 3.9 Å of the defect at the lowest of the wall's places, in Å from it.", "atoms": ["O -1.409 1.361 0.169", "O 1.918 -0.550 -0.850", "O -0.856 -1.773 0.923", "Hf 0.296 2.007 -0.850", "Hf 0.449 -2.059 -0.697", "Zr -2.276 -0.249 1.017", "O -0.385 -1.248 -2.339", "O 0.930 2.361 1.075", "O -0.923 0.157 2.731", "O 1.619 -2.143 1.154", "O 1.596 0.085 2.490", "O -2.828 -0.842 -0.926", "O -0.973 1.448 -2.560", "Zr 2.996 -0.286 0.973", "O 1.541 1.548 -2.430", "Hf 0.351 -1.660 2.837", "Hf 0.336 1.826 2.988", "Zr -2.256 -0.244 -2.789", "O 3.250 1.597 0.178", "O -0.944 -3.640 -0.874", "O -0.943 3.637 -0.927"]}, "notes_on_the_results": {"doubts": ["The clean barrier in this cell is 20% above that of the same wall in its narrowest cell, for equal areas.", "Band 4 has more humps than its images resolve, so a lower form or path may have been missed."]}, "run_times": ["r²SCAN+rVV10 relaxation of the unit cell in our DFT code, with starts or steps proposed by the learned potential PET-MAD, and its Berry phases (12 atoms): 55 s on 8 vCPUs (AMD EPYC).", "r²SCAN+rVV10 relaxations and elastic bands of a clean wall in our DFT code, with starts or steps proposed by the learned potential PET-MAD and a rough term for long-range fields (108 atoms): 1,569 s on 16 vCPUs (AMD EPYC).", "r²SCAN+rVV10 single points in our DFT code, with a search for lower electronic states, 3 runs (108 to 216 atoms): 423 to 2,766 s each on 16 vCPUs (AMD EPYC).", "r²SCAN+rVV10 relaxations and elastic bands of the clean wall in the defect's cell, in our DFT code, with starts or steps proposed by the learned potential PET-MAD (216 atoms): 3,221 s on 32 vCPUs (AMD EPYC).", "r²SCAN+rVV10 relaxations of the defect with the wall at one place, in our DFT code, with starts or steps proposed by the learned potential PET-MAD, 7 runs (215 atoms): 123 to 511 s each on 16 vCPUs (AMD EPYC, Intel Xeon).", "r²SCAN+rVV10 relaxations in our DFT code, where the defect's forms at the wall's places differed, from each other's, 2 runs: 7 to 10 s each on 16 vCPUs (Intel Xeon).", "a search by the learned potential PET-MAD for forms of the defect with one anion moved far, and r²SCAN+rVV10 relaxations in our DFT code of any low ones, 6 runs: 163 to 380 s each on 16 vCPUs (AMD EPYC, Intel Xeon).", "r²SCAN+rVV10 elastic bands of one step of the wall, in our DFT code, with starts or steps proposed by the learned potential PET-MAD, 3 runs (215 atoms): 2,280 to 2,462 s each on 16 vCPUs (AMD EPYC, Intel Xeon).", "r²SCAN+rVV10 elastic band in our DFT code, repeated with more images, with starts or steps proposed by the learned potential PET-MAD, 2 runs (215 atoms): 1,142 to 1,476 s each on 16 vCPUs (AMD EPYC, Intel Xeon).", "r²SCAN relaxation of the unit cell in our DFT code, with starts or steps proposed by the learned potential PET-MAD, and its Berry phases (12 atoms): 61 s on 8 vCPUs (AMD EPYC).", "r²SCAN single points in our DFT code, with a search for lower electronic states, 2 runs (215 to 216 atoms): 948 to 3,700 s each on 16 vCPUs (AMD EPYC, Intel Xeon).", "PBEsol relaxation of the unit cell in our DFT code, with starts or steps proposed by the learned potential PET-MAD, and its Berry phases (12 atoms): 62 s on 8 vCPUs (AMD EPYC).", "PBEsol single points in our DFT code, with a search for lower electronic states, 2 runs (215 to 216 atoms): 627 to 1,204 s each on 16 vCPUs (AMD EPYC).", "LDA relaxation of the unit cell in our DFT code, with starts or steps proposed by the learned potential PET-MAD, and its Berry phases (12 atoms): 55 s on 8 vCPUs (AMD EPYC).", "LDA single points in our DFT code, with a search for lower electronic states, 2 runs (215 to 216 atoms): 319 to 2,020 s each on 16 vCPUs (Intel Xeon).", "HSE06 relaxation of the unit cell in our DFT code, with starts or steps proposed by the learned potential PET-MAD (12 atoms): 60 s on 8 vCPUs (AMD EPYC).", "HSE06 single points in our DFT code, with a search for lower electronic states (216 atoms): 140 s on one H100.", "HSE06 single points in our DFT code, with a search for lower electronic states (215 atoms): 10,397 s on 32 vCPUs (Intel Xeon)."]}